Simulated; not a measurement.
{"formula": "TiNBr", "space_group": "Pmmn", "property": "Seebeck coefficient against doping and temperature", "of": {"carriers": "electrons"}, "method": {"name": "Boltzmann equation at a constant relaxation time, on HSE06's bands with spin–orbit coupling, as our own script fitted them to its levels and r²SCAN's", "program": "The DFT code and BoltzTraP2 26.3.1", "known_error": "In our tests on 16 doped crystals with gaps under 1 eV in r²SCAN, it missed 66 measured coefficients by 20 μV/K in the median, and nine in ten by under 70. Our checks add no k-points between the lines that a note describes, so a value can occasionally be off by several times what they show, above all where many bands cross near an edge, as in a supercell."}, "notes": ["Each mass is that of one parabolic band with as many electrons and the same conductivity or Seebeck coefficient.", "While one sign of carrier conducts, the coefficient depends on how the relaxation time changes with energy, and not on its length. The second set of values has scattering in proportion to the density of states, which in doped crystals missed measurements by more, nearly always falling short, and sometimes had the wrong sign.", "The highest power factor is sought among the dopings of 10¹⁷ to 10²¹ per cm³ that give the coefficient the carriers' own sign, and leave the Fermi level within 0.5 eV of the gap.", "Doping only moves the Fermi level in the static crystal's bands, which is crude at 10²¹ per cm³. Phonon drag and polarons are left out, and whether the crystal can be so doped or so heated isn't calculated."], "caution": "Some of these results are doubtful; see the notes after them.", "structure": {"origin_choice": 2, "cell": {"a": 3.354, "b": 3.913, "c": 8.333}, "sites": [["Ti", "2a", 0.25, 0.25, 0.0903], ["N", "2b", 0.25, 0.75, 0.041], ["Br", "2b", 0.25, 0.75, 0.6718]], "relaxed_in": "r²SCAN+rVV10", "starting_structure": "a measured one from the Crystallography Open Database"}, "values": {"net_doping_per_cm3": [1e+18, 1e+19, 1e+20, 1e+21], "seebeck_coefficient_microvolt_per_K": {"300 K": [-486, -288, -98, -10], "600 K": [-546, -348, -152, -22], "900 K": [-582, -384, -187, -39]}, "seebeck_coefficient_with_scattering_by_density_of_states_microvolt_per_K": {"300 K": [-480, -281, -90, 4], "600 K": [-535, -336, -139, 5], "900 K": [-566, -367, -169, 2]}, "seebeck_coefficient_by_axis_microvolt_per_K": {"a": {"300 K": [-485, -287, -96, -8], "600 K": [-545, -346, -150, -17], "900 K": [-580, -381, -184, -29]}, "b": {"300 K": [-487, -289, -99, -13], "600 K": [-548, -350, -154, -28], "900 K": [-585, -387, -191, -49]}, "c": {"300 K": [null, null, null, null], "600 K": [null, null, null, null], "900 K": [null, null, null, null]}}, "conductivity_over_relaxation_time_1e18_per_ohm_m_s": {"300 K": [0.06, 0.6, 5.7, 32], "600 K": [0.056, 0.55, 5.3, 32], "900 K": [0.052, 0.51, 4.9, 31]}, "conductivity_over_relaxation_time_by_axis_1e18_per_ohm_m_s": {"a": {"300 K": [0.1, 1.0, 9.7, 51], "600 K": [0.095, 0.94, 9.0, 50], "900 K": [0.087, 0.87, 8.2, 48]}, "b": {"300 K": [0.077, 0.77, 7.4, 46], "600 K": [0.072, 0.72, 6.9, 45], "900 K": [0.068, 0.68, 6.5, 45]}, "c": {"300 K": [null, null, null, null], "600 K": [null, null, null, null], "900 K": [null, null, null, null]}}, "undoped_seebeck_coefficient_microvolt_per_K": {"900 K": 75}, "undoped_seebeck_coefficient_with_scattering_by_density_of_states_microvolt_per_K": {"900 K": 45}, "undoped_seebeck_coefficient_by_axis_microvolt_per_K": {"a": {"900 K": 85}, "b": {"900 K": 54}, "c": {"900 K": null}}, "undoped_conductivity_over_relaxation_time_1e18_per_ohm_m_s": {"900 K": 0.00043}, "undoped_conductivity_over_relaxation_time_by_axis_1e18_per_ohm_m_s": {"a": {"900 K": 0.00074}, "b": {"900 K": 0.00056}, "c": {"900 K": null}}, "undoped_carriers_of_each_sign_per_cm3": {"900 K": 3900000000000000.0}, "fermi_level_above_the_conduction_band_bottom_eV": {"300 K": [-0.09, -0.03, 0.06, 0.47], "600 K": [-0.23, -0.11, 0.04, 0.46], "900 K": [-0.38, -0.2, 0.01, 0.45]}, "conductivity_mass_in_electron_masses": {"300 K": [0.47, 0.47, 0.5, 0.87], "600 K": [0.51, 0.51, 0.53, 0.89], "900 K": [0.55, 0.55, 0.57, 0.92]}, "seebeck_mass_in_electron_masses": {"300 K": [0.94, 0.92, 0.75, 0.34], "600 K": [0.75, 0.74, 0.67, 0.37], "900 K": [0.66, 0.66, 0.62, 0.43]}, "highest_power_factor_over_relaxation_time_1e10_W_per_m_K2_s": {"300 K": 6.8, "600 K": 12, "900 K": 17}, "doping_at_that_power_factor_per_cm3": {"300 K": 4e+19, "600 K": 8e+19, "900 K": 1e+20}, "seebeck_coefficient_at_that_power_factor_microvolt_per_K": {"300 K": -170, "600 K": -174, "900 K": -174}, "gap_of_these_bands_eV": 1.61}, "ground_state": {"method": "r²SCAN+rVV10", "program": "dft", "energy_above_hull_meV_per_atom": 0, "magnetic_order": "none"}, "notes_on_the_results": {"notes": ["The bands are r²SCAN's, corrected by a fit to HSE06's own levels at 70 k-points. Near the edges the fit misses a point that is left out of it by about 2 meV, on average.", "The bands have a gap of 1.61 eV, against a gap of 0.90 eV in r²SCAN with spin–orbit coupling.", "Within 0.3 eV of their bottom, the conduction bands have minima at Γ (one valley).", "The sums count the calculated bands' states within 1.2 eV of the band edges, with BoltzTraP2's limit on the Fermi function's argument (fd._FD_XMAX) set to 60. For the second set, our script finds the mean squared velocity at each energy in bins of 0.005 meV, on up to eight randomly shifted k-meshes.", "BoltzTraP2 interpolated the bands from 297 k-points that symmetry leaves distinct, and misses further points near the edges by about 2 meV. The crystal's lattice planes lie up to 8.3 Å apart, so each k-point near a band edge was put on a line of 12 across the zone, at right angles to those planes. As a check, the sums were repeated with lines of half as many, and with a Fourier series that is smoother from one line to the next, each time with other random shifts. That changes the given tables of Seebeck coefficients and conductivities by 5% or less, with a coefficient's size taken as at least 86 μV/K and at most 500. Any that it changes by over 5%, or doesn't give, is null, as is an axis's coefficient wherever its conductivity is. So is any mass or power factor that rests on one, or itself changes by over 10%, or whose best doping isn't settled. The values along an axis are null wherever it conducts under 2% as well as the best, since the fit's errors of a few meV can exceed the bands' own dispersion along it.", "The undoped values hang on the gap, and the coefficient above all on the assumption that electrons and holes have the same relaxation time. At 900 K they hold only for a perfect crystal, since a real one's defects can outnumber so few carriers. At 300 and 600 K so few carriers cross the gap that they aren't given.", "The values without an axis are for grains of all orientations side by side. It can conduct under 5% as well along c as it does at best, so the coefficient there is of little use.", "The remaining notes are on the crystal's structure and ground state.", "At its size, the gap in r²SCAN+rVV10 is typically 20 to 40% too narrow, by our tests, and can be under half the real one."]}, "run_times": {"this_property": ["r²SCAN single point, 2 runs (6 atoms): 5 s (336 k-points) and 7 s (80 k-points) on 4 vCPUs.", "r²SCAN single point with band energies, 2 runs (6 atoms, 210 k-points): 4 s (bands at 12 k-points) and 13 s (bands at 219 k-points) on 4 vCPUs.", "r²SCAN+SOC single point with band energies, 4 runs (6 atoms, 168 k-points): from 7 s (bands at 66 k-points) to 29 s (bands at 72 k-points) on 16 vCPUs (Intel Xeon), summing to 71 s.", "r²SCAN+SOC single point with band energies, 2 runs (6 atoms, 168 k-points): 13 s (bands at 14 k-points) and 28 s (bands at 5 k-points) on 4 vCPUs (Intel Xeon).", "Gaussian-process model of a hybrid's correction to the bands, 3 runs: 2 s each on 4 vCPUs (AMD EPYC), summing to 6 s.", "HSE06+SOC single point with band energies, 2 runs (6 atoms, 64 k-points, light settings): 37 s (bands at 20 k-points) and 2.8 min (bands at 28 k-points) on 16 vCPUs (Intel Xeon).", "r²SCAN+SOC single point with band energies (6 atoms, 168 k-points, bands at 116 k-points): 12 s on 16 vCPUs (Intel Xeon).", "BoltzTraP2, band interpolation and Boltzmann transport, 3 runs (6 atoms, 5 bands): from 9 s (216 irreducible k-points) to 11 s (297 irreducible k-points) on 4 vCPUs (AMD EPYC), summing to 30 s.", "BoltzTraP2, band interpolation and search for valleys (6 atoms, 5 bands, 187 irreducible k-points): 4 s on 4 vCPUs (AMD EPYC).", "Together these used 84 vCPU-minutes."]}}